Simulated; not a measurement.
{"formula": "C16H14N4O6", "space_group": "P2_1/c", "property": "point defect", "of": {"defect": "O vacancy", "site": ["O", "4e", 0.0064, 0.2535, 0.172]}, "method": {"name": "HSE06 supercell at one k-point, with the atoms held where r²SCAN+rVV10 left them after a search in PBEsol, and corrected for its size", "program": "VASP 6.6.1, with our DFT code for the band gap and the permittivities, and pydefect 0.10.1 for the correction", "known_error": "Seven anion vacancies' levels were 0.5 eV from measured ones on average."}, "notes": ["Charges from +2 to −2 were calculated, in a supercell of 160 atoms whose images lie 10.7 Å apart. There, at one mean-value k-point, away from Γ, VASP relaxed 15 defect structures with PBEsol, and then, with r²SCAN+rVV10, the best at each charge that the defect held. A relaxation stops, often at its first step in the second functional, once it is predicted to gain under 4 meV more in the first or 8 meV in the second, and that gain is counted. One that runs out of steps may have up to 50 meV left. The size correction (after Kumagai and Oba) uses a static permittivity of 4.0 to 6.3 by axis. Of three sites it is on the one that is lowest at a charge of 0, by 1.09 and 1.21 eV in PBEsol. Its other charges were started only there, and on another site its levels may differ.", "VASP then ran HSE06 on one of the defect's structures and on the perfect cell, with the atoms held. Those are the states that were stable in r²SCAN or might become so, and the hybrid hasn't tested any other charge. The valence-band top is the perfect cell's highest level, moved by r²SCAN's step from its k-point to the true top, and the gap of 2.6 eV is HSE06's by our DFT code.", "Only the nearest neighbours are listed, so longer bonds may be left out."], "caution": "Some of these results are doubtful; see the notes after them.", "structure": {"cell": {"a": 13.279, "b": 5.354, "c": 10.895, "beta": 110.24}, "sites": [["C", "4e", 0.0016, 0.114, 0.0776], ["C", "4e", 0.0761, 0.064, 0.0072], ["C", "4e", 0.2057, 0.6133, 0.2076], ["C", "4e", 0.2301, 0.5391, 0.8464], ["C", "4e", 0.3065, 0.6453, 0.1997], ["C", "4e", 0.3325, -0.0003, 0.3435], ["C", "4e", 0.3706, 0.6615, 0.7691], ["C", "4e", 0.4042, 0.2065, 0.4159], ["H", "4e", 0.0932, 0.7458, 0.291], ["H", "4e", 0.1516, 0.0361, 0.6594], ["H", "4e", 0.192, 0.0773, 0.3993], ["H", "4e", 0.2936, 0.1447, 0.9926], ["H", "4e", 0.3353, 0.5176, 0.1422], ["H", "4e", 0.4184, -0.0058, 0.0321], ["H", "4e", 0.4506, 0.634, 0.7665], ["O", "4e", 0.0064, 0.2535, 0.172], ["O", "4e", 0.1674, 0.1425, 0.0192], ["O", "4e", 0.4932, 0.2303, 0.4037], ["N", "4e", 0.171, 0.7299, 0.7801], ["N", "4e", 0.3699, 0.1432, 0.9908]], "relaxed_in": "r²SCAN+rVV10", "starting_structure": "a measured one from the Crystallography Open Database"}, "values": {"host_band_gap_eV": 2.63, "stable_charges": [0], "transition_levels": []}, "ground_state": {"method": "r²SCAN+rVV10", "program": "our DFT code", "energy_above_hull_meV_per_atom": 229, "magnetic_order": "none"}, "notes_on_the_results": {"notes": ["The defect is neutral at every Fermi level, with no level found in the gap. No positive state was found to be stable in the gap. No negative state was found to be stable in the gap.", "Counting from the valence-band top, the study from r²SCAN+rVV10's energies, in the same gap, has no level in the gap.", "At a charge of 0, one H atom nearby moves 1.3 Å, into the empty site, and then has 1 C at 1.09 Å.", "HSE06 often makes so wide a gap too narrow, by a few tenths of an eV or, in the widest, by over 2 eV, so levels may lie further from one edge or both than is given, and one just inside the true gap may be missed.", "The remaining notes are on the crystal's structure and ground state.", "Its volume ends 5% smaller than in the measured structure from which it began. The calculation leaves out thermal and zero-point expansion.", "In our tests on crystals of molecules, so narrow a gap in r²SCAN+rVV10 was typically 25 to 40% narrower than HSE06's, which may itself be too narrow."]}, "run_times": {"this_property": ["Our DFT code, r²SCAN single point, 2 runs (80 atoms): 7 s (18 k-points) and 14 s (60 k-points) on 16 vCPUs (AMD EPYC).", "Our DFT code, r²SCAN single point with band energies, 4 runs (80 atoms): from 8 s (18 k-points, bands at 8 k-points) to 24 s (18 k-points, bands at 46 k-points) on 16 vCPUs (AMD EPYC), summing to 59 s.", "Our DFT code, HSE06 single point with band energies (80 atoms, 18 k-points, bands at 3 k-points): 4.7 min on 32 vCPUs (Intel Xeon).", "Our DFT code, r²SCAN DFPT Γ-point phonons, permittivity and Born charges with their ground state (80 atoms, 30 k-points, further k-points of its own for the field's response): 3.8 min on 16 vCPUs (AMD EPYC).", "pydefect, finite-size charge corrections, 11 runs: 2 to 3 s each on 4 vCPUs (AMD EPYC), summing to 31 s.", "Its runs, timed or not, include those on the perfect crystal, and the semilocal search for the defect's structures."]}}